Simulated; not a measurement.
{"formula": "SrZnCl4", "space_group": "I4_1/a", "property": "Seebeck coefficient against doping and temperature", "of": {"carriers": "electrons"}, "method": {"name": "Boltzmann equation at a constant relaxation time, on HSE06's bands with spin–orbit coupling, as our own script fitted them to its levels and r²SCAN's", "program": "The DFT code and BoltzTraP2 26.3.1", "known_error": "In our only tests with gaps over 1 eV in r²SCAN, on three oxides and TiCoSb, whose gaps reach 2.2 eV, it fell short of all 14 measured coefficients, typically by a third."}, "notes": ["BoltzTraP2 interpolated the bands from 103 k-points that symmetry leaves distinct, and misses further points near the edges by about 1 meV.", "Each mass is that of one parabolic band with as many electrons and the same conductivity or Seebeck coefficient.", "The values without an axis are for grains of all orientations side by side.", "While one sign of carrier conducts, the coefficient depends on how the relaxation time changes with energy, and not on its length. The second set of values has scattering in proportion to the density of states, which in doped crystals missed measurements by more, nearly always falling short, and sometimes had the wrong sign.", "Doping only moves the Fermi level in the static crystal's bands, which is crude at 10²¹ per cm³. Phonon drag and polarons are left out, and whether the crystal can be so doped or so heated isn't calculated.", "The remaining notes are on the crystal's structure and ground state.", "The gap of a halide in r²SCAN+rVV10 is typically 25 to 35% too narrow, by our tests."], "caution": "The crystal's structure or ground state is in some doubt; see the notes after the results.", "structure": {"origin_choice": 2, "cell": {"a": 6.468, "c": 14.276}, "sites": [["Sr", "4a", 0, 0.25, 0.125], ["Zn", "4b", 0, 0.25, 0.625], ["Cl", "16f", 0.1572, 0.0078, 0.2927]], "relaxed_in": "r²SCAN+rVV10", "starting_structure": "a calculated one from the Materials Project"}, "values": {"net_doping_per_cm3": [1e+18, 1e+19, 1e+20, 1e+21], "seebeck_coefficient_microvolt_per_K": {"300 K": [-377, -189, -57, -51], "600 K": [-475, -281, -130, -83], "900 K": [-560, -365, -201, -102]}, "seebeck_coefficient_with_scattering_by_density_of_states_microvolt_per_K": {"300 K": [-327, -147, -28, -2], "600 K": [-414, -221, -55, 19], "900 K": [-468, -272, -93, 17]}, "seebeck_coefficient_by_axis_microvolt_per_K": {"a": {"300 K": [-377, -189, -58, -53], "600 K": [-476, -283, -134, -87], "900 K": [-565, -371, -208, -105]}, "c": {"300 K": [-377, -188, -56, -42], "600 K": [-470, -276, -120, -71], "900 K": [-546, -351, -183, -89]}}, "conductivity_over_relaxation_time_1e18_per_ohm_m_s": {"300 K": [0.068, 0.68, 6.1, 42], "600 K": [0.064, 0.64, 5.8, 39], "900 K": [0.057, 0.56, 5.1, 35]}, "conductivity_over_relaxation_time_by_axis_1e18_per_ohm_m_s": {"a": {"300 K": [0.073, 0.72, 6.6, 49], "600 K": [0.069, 0.68, 6.3, 46], "900 K": [0.062, 0.61, 5.7, 41]}, "c": {"300 K": [0.06, 0.59, 5.3, 27], "600 K": [0.056, 0.55, 4.9, 25], "900 K": [0.047, 0.47, 4.1, 23]}}, "fermi_level_above_the_conduction_band_bottom_eV": {"300 K": [-0.05, 0.02, 0.18, 0.44], "600 K": [-0.15, -0.02, 0.16, 0.42], "900 K": [-0.29, -0.11, 0.11, 0.39]}, "conductivity_mass_in_electron_masses": {"300 K": [0.41, 0.42, 0.46, 0.67], "600 K": [0.44, 0.44, 0.49, 0.72], "900 K": [0.49, 0.5, 0.55, 0.81]}, "seebeck_mass_in_electron_masses": {"300 K": [0.4, 0.4, 0.42, 1.7], "600 K": [0.43, 0.44, 0.54, 1.5], "900 K": [0.56, 0.57, 0.7, 1.2]}, "highest_power_factor_over_relaxation_time_1e10_W_per_m_K2_s": {"300 K": 11, "600 K": 28, "900 K": 38}, "doping_at_that_power_factor_per_cm3": {"300 K": 9e+20, "600 K": 8e+20, "900 K": 7e+20}, "seebeck_coefficient_at_that_power_factor_microvolt_per_K": {"300 K": -55, "600 K": -92, "900 K": -121}, "with_a_coefficient_of_at_least_100_microvolt_per_K": {"highest_power_factor_over_relaxation_time_1e10_W_per_m_K2_s": {"300 K": 2.6, "600 K": 27}, "doping_at_that_power_factor_per_cm3": {"300 K": 2e+19, "600 K": 6e+20}, "seebeck_coefficient_at_that_power_factor_microvolt_per_K": {"300 K": -137, "600 K": -101}}, "gap_of_these_bands_eV": 6.03}, "ground_state": {"method": "r²SCAN+rVV10", "program": "dft", "energy_above_hull_meV_per_atom": 0, "magnetic_order": "none"}, "notes_on_the_results": {"notes": ["The bands are r²SCAN's, corrected by a fit to HSE06's own levels at 36 k-points. Near the edges the fit misses a point that is left out of it by about 1 meV, on average.", "The bands have a gap of 6.03 eV, against a gap of 5.23 eV in r²SCAN with spin–orbit coupling.", "Within 0.3 eV of their bottom, the conduction bands have minima at Γ (one valley).", "The highest power factor is sought among the dopings of 10¹⁷ to 10²¹ per cm³ that give the coefficient the carriers' own sign, and leave the Fermi level within 0.5 eV of the gap. At 300 and 600 K its coefficient is under 100 μV/K in size, so the carriers' own conduction of heat would leave a poor thermoelectric.", "The remaining notes are on the crystal's structure and ground state.", "Only estimates put some other structures of this formula higher, so one may still be lower. They rest partly on a stored DFT result in the DFT code's r²SCAN, shifted by a fit to the scale of the DFT code's r²SCAN+rVV10, and partly on a structure that a learned potential relaxed, and DFT didn't."]}, "run_times": {"this_property": ["r²SCAN single point, 2 runs (12 atoms): 7 s (32 k-points) and 14 s (128 k-points) on 4 vCPUs (AMD EPYC).", "r²SCAN single point with band energies, 2 runs (12 atoms, 32 k-points): 7 s (bands at 3 k-points) and 16 s (bands at 49 k-points) on 4 vCPUs (AMD EPYC).", "r²SCAN+SOC single point with band energies, 5 runs (12 atoms, 32 k-points): from 6 s (bands at 8 k-points) to 31 s (bands at 80 k-points) on 16 vCPUs (AMD EPYC), summing to 75 s.", "Gaussian-process model of a hybrid's correction to the bands, 3 runs: 1 to 2 s each on 4 vCPUs (AMD EPYC), summing to 4 s.", "HSE06+SOC single point with band energies, 2 runs (12 atoms, 16 k-points, light settings): 78 s (bands at 13 k-points) and 1.9 min (bands at 18 k-points) on 16 vCPUs (AMD EPYC).", "BoltzTraP2, band interpolation and Boltzmann transport (12 atoms, 14 bands, 103 irreducible k-points): 7 s on 4 vCPUs (AMD EPYC).", "BoltzTraP2, band interpolation and search for valleys (12 atoms, 14 bands, 103 irreducible k-points): 3 s on 4 vCPUs (AMD EPYC).", "Together these used 75 vCPU-minutes."]}}